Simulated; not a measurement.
{"formula": "SrCa5S6", "space_group": "C2/m", "property": "Seebeck coefficient against doping and temperature", "of": {"carriers": "electrons"}, "method": {"name": "Boltzmann equation at a constant relaxation time, on r²SCAN's bands with spin–orbit coupling", "program": "The DFT code and BoltzTraP2 26.3.1", "known_error": "In our only tests with gaps over 1 eV in r²SCAN, on three oxides and TiCoSb, whose gaps reach 2.2 eV, it fell short of all 14 measured coefficients, typically by a third."}, "notes": ["BoltzTraP2 interpolated the bands from 430 k-points that symmetry leaves distinct, and misses further points near the edges by about 1 meV.", "Each mass is that of one parabolic band with as many electrons and the same conductivity or Seebeck coefficient.", "The values without an axis are for grains of all orientations side by side. In so low a symmetry the axes are the conductivity's principal ones, which are found anew at each doping and temperature.", "While one sign of carrier conducts, the coefficient depends on how the relaxation time changes with energy, and not on its length. The second set of values has scattering in proportion to the density of states, which in doped crystals missed measurements by more, nearly always falling short, and sometimes had the wrong sign.", "The highest power factor is sought among the dopings of 10¹⁷ to 10²¹ per cm³ that give the coefficient the carriers' own sign, and leave the Fermi level within 0.5 eV of the gap.", "Doping only moves the Fermi level in the static crystal's bands, which is crude at 10²¹ per cm³. Phonon drag and polarons are left out, and whether the crystal can be so doped or so heated isn't calculated.", "The remaining notes are on the crystal's structure and ground state.", "The gap in r²SCAN is typically 20 to 30% too narrow, by our tests."], "structure": {"cell": {"a": 7.053, "b": 12.215, "c": 7.05, "beta": 109.49}, "sites": [["Sr", "2a", 0, 0, 0], ["Ca", "2d", 0, 0.5, 0.5], ["Ca", "4g", 0, 0.3331, 0], ["Ca", "4h", 0, 0.1664, 0.5], ["S", "4i", 0.2561, 0, 0.7447], ["S", "8j", 0.2446, 0.3294, 0.746]], "relaxed_in": "r²SCAN", "starting_structure": "a calculated one from the Alexandria database"}, "values": {"net_doping_per_cm3": [1e+18, 1e+19, 1e+20, 1e+21], "seebeck_coefficient_microvolt_per_K": {"300 K": [-502, -306, -130, -30], "600 K": [-592, -395, -205, -59], "900 K": [-643, -445, -251, -87]}, "seebeck_coefficient_with_scattering_by_density_of_states_microvolt_per_K": {"300 K": [-451, -258, -96, -15], "600 K": [-544, -348, -163, -33], "900 K": [-596, -398, -207, -54]}, "seebeck_coefficient_by_axis_microvolt_per_K": {"best conducting": {"300 K": [-501, -306, -130, -29], "600 K": [-592, -395, -205, -65], "900 K": [-645, -448, -254, -94]}, "second": {"300 K": [-502, -306, -129, -33], "600 K": [-591, -396, -206, -55], "900 K": [-643, -445, -251, -81]}, "third": {"300 K": [-504, -308, -131, -28], "600 K": [-594, -393, -203, -57], "900 K": [-641, -443, -249, -85]}}, "conductivity_over_relaxation_time_1e18_per_ohm_m_s": {"300 K": [0.065, 0.65, 6.4, 59], "600 K": [0.064, 0.64, 6.3, 58], "900 K": [0.062, 0.62, 6.2, 56]}, "conductivity_over_relaxation_time_by_axis_1e18_per_ohm_m_s": {"best conducting": {"300 K": [0.066, 0.66, 6.5, 61], "600 K": [0.064, 0.64, 6.3, 60], "900 K": [0.063, 0.63, 6.2, 59]}, "second": {"300 K": [0.065, 0.65, 6.4, 60], "600 K": [0.064, 0.64, 6.3, 58], "900 K": [0.062, 0.62, 6.2, 56]}, "third": {"300 K": [0.064, 0.64, 6.4, 56], "600 K": [0.064, 0.64, 6.3, 55], "900 K": [0.061, 0.61, 6.1, 54]}}, "fermi_level_above_the_conduction_band_bottom_eV": {"300 K": [-0.08, -0.02, 0.06, 0.33], "600 K": [-0.23, -0.1, 0.03, 0.32], "900 K": [-0.39, -0.21, -0.01, 0.31]}, "conductivity_mass_in_electron_masses": {"300 K": [0.43, 0.43, 0.44, 0.48], "600 K": [0.44, 0.44, 0.45, 0.49], "900 K": [0.45, 0.45, 0.46, 0.5]}, "seebeck_mass_in_electron_masses": {"300 K": [1.1, 1.1, 1.1, 1.0], "600 K": [1.1, 1.1, 1.1, 1.0], "900 K": [1.1, 1.1, 1.1, 1.0]}, "highest_power_factor_over_relaxation_time_1e10_W_per_m_K2_s": {"300 K": 11, "600 K": 30, "900 K": 50}, "doping_at_that_power_factor_per_cm3": {"300 K": 1e+20, "600 K": 3e+20, "900 K": 4e+20}, "seebeck_coefficient_at_that_power_factor_microvolt_per_K": {"300 K": -130, "600 K": -137, "900 K": -148}, "gap_of_these_bands_eV": 2.79}, "ground_state": {"method": "r²SCAN", "program": "dft", "energy_above_hull_meV_per_atom": 10, "magnetic_order": "none"}, "notes_on_the_results": {"notes": ["The bands have a gap of 2.79 eV, against a gap of 2.82 eV without spin–orbit coupling.", "Within 0.3 eV of their bottom, the conduction bands have minima at the zone-boundary point k = (0, 1, 0) (one valley) and at the zone-boundary point k = (0.5, 0.5, −0.5) (2 valleys). Here k is in the reciprocal axes of the conventional cell. Valleys with a barrier of under 15 meV between them count as one."]}, "run_times": {"this_property": ["r²SCAN+SOC single point with band energies, 3 runs (12 atoms, 36 k-points): from 22 s (bands at 46 k-points) to 71 s (bands at 234 k-points) on 16 vCPUs (AMD EPYC), summing to 2.6 min.", "BoltzTraP2, band interpolation and Boltzmann transport (12 atoms, 15 bands, 430 irreducible k-points): 6 s on 4 vCPUs (Intel Xeon).", "BoltzTraP2, band interpolation and search for valleys (12 atoms, 15 bands, 430 irreducible k-points): 3 s on 4 vCPUs (Intel Xeon).", "Together these used 42 vCPU-minutes."]}}